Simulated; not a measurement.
{"formula": "MgFe3Cr8O16", "space_group": "P-4m2", "property": "band gap", "method": {"name": "HSE06, without phonons or spin–orbit coupling", "program": "dft", "known_error": "In our tests on 44 magnetic insulators of 3d metals, HSE06 missed the measured gap, mostly an edge of absorption, by 0.7 eV on average, and was usually too wide."}, "notes": ["Whether the gap is direct is left open, since the calculated cell is nearly 2 copies of a smaller one, whose bands it folds together.", "Excitations within a partly filled d shell can absorb light far below this gap.", "The remaining notes are on the crystal's structure and ground state.", "r²SCAN+U can choose the wrong magnetic order, or give one to a crystal that really has none."], "caution": "The crystal's structure or ground state is in some doubt; see the notes after the results.", "values": {"band_gap_eV": 2.75, "gap_type": null, "least_direct_gap_eV": null, "sizes_of_the_largest_moments_within_atomic_spheres_μB": {"Fe": 3.33, "Cr": 2.48}}, "structure": {"cell": {"a": 5.89, "c": 8.49}, "sites": [["Mg", "1a", 0, 0, 0], ["Fe", "1c", 0.5, 0.5, 0.5], ["Fe", "2g", 0, 0.5, 0.2517], ["Cr", "4j", 0.2498, 0, 0.3735], ["Cr", "4k", 0.249, 0.5, 0.8758], ["O", "4j", 0.227, 0, 0.6088], ["O", "4j", 0.2697, 0, 0.1375], ["O", "4k", 0.227, 0.5, 0.6409], ["O", "4k", 0.2722, 0.5, 0.1101]], "relaxed_in": "r²SCAN+U (U = 2.5 eV on Fe and 1 eV on Cr)", "starting_structure": "a calculated one from the Materials Project"}, "ground_state": {"method": "r²SCAN+U", "program": "dft", "energy_above_hull_meV_per_atom": 0, "band_gap_eV": 2.01, "magnetic_order": "ferrimagnetic", "kind_of_order_is_decided_in_this_method": false}, "notes_on_the_results": {"notes": ["The remaining notes are on the crystal's structure and ground state.", "The magnetic order is undecided, since the states that were compared may fill their orbitals differently.", "In its magnetic order, a distortion strains the crystal by up to 0.3% and shifts atoms by up to 0.02 Å, which is averaged out in the structure that is given."]}, "run_times": {"this_property": ["HSE06 single point with band energies (28 atoms, 30 k-points, bands at 5 k-points, spin-polarised): 3.3 min on 16 vCPUs (AMD EPYC)."]}}